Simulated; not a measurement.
{"formula": "Mg2GeSe4", "space_group": "Pnma", "property": "point defect", "of": {"defect": "Al on Mg's site", "site": ["Mg", "4a", 0, 0, 0]}, "method": {"name": "HSE06 supercell at one k-point, with the atoms held where r²SCAN left them after a search in PBEsol, and corrected for its size", "program": "VASP 6.6.1, with our DFT code for the band gap and the permittivities, and pydefect 0.10.1 for the correction", "known_error": "Twenty donors' levels were 0.13 eV from measured ones on average, but the eight deeper than 0.1 eV were 0.3 off and the worst 1.2."}, "notes": ["Charges from +1 to −1 were calculated, in a supercell of 56 atoms whose images lie 10.1 Å apart. There, at one mean-value k-point, away from Γ, VASP relaxed twelve defect structures with PBEsol, and then, with r²SCAN, the best at each charge that the defect held. A relaxation stops, often at its first step in the second functional, once it is predicted to gain under 4 meV more in the first or 8 meV in the second, and that gain is counted. One that runs out of steps may have up to 50 meV left. The size correction (after Kumagai and Oba) uses a static permittivity of 9.8 to 11.5 by axis. Of two sites it is on the one that is lowest at a charge of +1, by 0.25 eV in PBEsol. Its other charges were started only there, and on another site its levels may differ.", "Only the nearest neighbours are listed, so longer bonds may be left out.", "The remaining notes are on the crystal's structure and ground state.", "The gap in r²SCAN is typically 20 to 30% too narrow, by our tests."], "caution": "Some of these results are doubtful; see the notes after them.", "values": {"host_band_gap_eV": 2.43, "stable_charges": null, "transition_levels": [{"charges": "+1/0", "above_valence_band_eV": null, "below_conduction_band_eV": null}, {"charges": "0/-1", "above_valence_band_eV": null, "below_conduction_band_eV": null}]}, "structure": {"cell": {"a": 13.503, "b": 7.856, "c": 6.341}, "sites": [["Mg", "4a", 0, 0, 0], ["Mg", "4c", 0.2312, 0.25, 0.4968], ["Ge", "4c", 0.4116, 0.25, 0.9108], ["Se", "4c", 0.0709, 0.25, 0.748], ["Se", "4c", 0.4073, 0.25, 0.2787], ["Se", "8d", 0.168, 0.5157, 0.2458]], "relaxed_in": "r²SCAN", "starting_structure": "a calculated one from the Materials Project"}, "ground_state": {"method": "r²SCAN", "program": "our DFT code", "energy_above_hull_meV_per_atom": 0, "magnetic_order": "none"}, "notes_on_the_results": {"notes": ["VASP then ran HSE06 on four of the defect's structures and on the perfect cell, with the atoms held. Those are the states that were stable in r²SCAN or might become so, and the hybrid hasn't tested any other charge. The valence-band top is the perfect cell's highest level, moved by r²SCAN's step from its k-point to the true top, and the gap of 2.4 eV is HSE06's by our DFT code.", "As the Fermi level rises through the gap, the defect's charge seems to go from +1 to 0, then −1. (+1/0) isn't settled: at a charge of 0, the study in r²SCAN, with self-interaction taken out, traps its electron, and the hybrid binds it less than that study does, and by under 0.6 eV if at all, on a structure from that study. Whatever that state's energy, the charges +1 and −1 cross 2.24 eV above the valence-band top and 0.19 eV below the conduction-band bottom, so the donor level is at least that deep. (0/−1) isn't settled: at a charge of 0, the study in r²SCAN, with self-interaction taken out, traps its electron, and the hybrid binds it less than that study does, and by under 0.6 eV if at all, on a structure from that study. The charge of −1 may not be stable at all, since the state at a charge of 0 may lie lower.", "Counting from the valence-band top, the study from r²SCAN's energies, in the same gap, has (+1/0) at 2.01 eV; (0/−1) unsettled at 2.40 eV. That study's energy at a charge of 0 isn't plain r²SCAN's, whose self-interaction tends to spread a carrier. The trapped electron's energy is taken from its orbital, as calculated in the same structure without that carrier. Not all of that study's levels are settled.", "At a charge of +1, it has 6 Se at 2.59 to 2.62 Å, where Mg had 6 Se at 2.71 to 2.76 Å. At a charge of −1, it has 6 Se at 2.51 to 2.66 Å, where Mg had 6 Se at 2.71 to 2.76 Å.", "With self-interaction taken out, the study in r²SCAN traps an electron 0.42 eV from the conduction-band bottom, at a charge of 0. Methods can differ by half an eV or more on such a carrier, even on one structure.", "These further numbers aren't settled. A state at a charge of 0 isn't counted, since a carrier is bound less than in r²SCAN with its self-interaction taken out. If it is counted, then by HSE06's own states, at +1, 0 and −1, (+1/0) lies 0.21 eV below the conduction-band bottom, and (0/−1) lies 0.17 eV below the conduction-band bottom.", "HSE06 often makes so wide a gap too narrow, by a few tenths of an eV or, in the widest, by over 2 eV, so levels may lie further from one edge or both than is given, and one just inside the true gap may be missed.", "The remaining notes are on the crystal's structure and ground state.", "Learned potentials relaxed some other structures of this formula and put them higher, and DFT didn't calculate them, so one may still be lower."]}, "run_times": {"this_property": ["Our DFT code, r²SCAN single point (28 atoms, 18 k-points): 24 s on 4 vCPUs (AMD EPYC).", "Our DFT code, HSE06 single point with band energies (28 atoms, 18 k-points, bands at 1 k-point): 2.7 min on 32 vCPUs (AMD EPYC).", "Our DFT code, r²SCAN single point with band energies (28 atoms, 32 k-points, bands at 4 k-points): 13 s on 16 vCPUs (AMD EPYC).", "Our DFT code, r²SCAN DFPT Γ-point phonons, permittivity and Born charges with their ground state (28 atoms, 24 k-points, further k-points of its own for the field's response): 5.5 min on 16 vCPUs (AMD EPYC).", "pydefect, finite-size charge corrections, 17 runs: 2 to 3 s each on 4 vCPUs, summing to 43 s.", "Its runs, timed or not, include those on the perfect crystal, and the semilocal search for the defect's structures."]}}